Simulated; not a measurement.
{"formula": "Al2GeTe", "space_group": "I-42d", "property": "infrared spectrum", "method": {"name": "r²SCAN+rVV10, from the harmonic vibrations at Γ and the Born charges, with the response to a field in r²SCAN", "program": "dft", "known_error": "In our tests of r²SCAN on 200 measured infrared and Raman lines of 41 crystals, half of the frequencies were within 1.6% and nine in ten within 7%, soft ones worst, but no intensity was compared with a measurement."}, "notes": ["By symmetry, the optical modes are A1 + 3B1, seen in Raman spectra alone; 3B2 + 6E, seen in both Raman and infrared spectra; and 2A2, seen in neither.", "Only a few kinds of bond are examined in naming a mode's motion, so it may also stretch others.", "The lines are at their harmonic, transverse frequencies. Stability away from Γ wasn't calculated. Intensities are areas, averaged over directions and for a mole of the formula as it's written. A relative one has the largest as 100, and is null where symmetry forbids the line. Brackets give the direction of the field that is absorbed. Only the main shares of the kinetic energy are given.", "The values leave out spin–orbit coupling.", "The remaining notes are on the crystal's structure and ground state.", "The gap in r²SCAN+rVV10 is typically 20 to 30% too narrow, by our tests.", "With spin–orbit coupling a gap in r²SCAN+rVV10 is usually too narrow, so it needn't be nearer the real one than the gap without."], "structure": {"cell": {"a": 5.963, "c": 11.924}, "sites": [["Al", "8d", 0.207, 0.25, 0.125], ["Ge", "4a", 0, 0, 0], ["Te", "4b", 0, 0, 0.5]], "relaxed_in": "r²SCAN+rVV10", "starting_structure": "a calculated one from the Alexandria database"}, "values": {"infrared_active_lines": 9, "strongest_line_cm-1": 298, "its_intensity_km_per_mol": 378, "total_intensity_km_per_mol": 1170, "highest_polar_longitudinal_frequency_cm-1": 404, "lines": [{"frequency_cm-1": 75, "symmetry": "E (⊥ c)", "relative_intensity": 0, "raman_active": true, "kinetic_energy": "Te 60%, Al 22%, Ge 18%"}, {"frequency_cm-1": 102, "symmetry": "B1", "relative_intensity": null, "raman_active": true, "kinetic_energy": "Te 75%"}, {"frequency_cm-1": 105, "symmetry": "E (⊥ c)", "relative_intensity": 0, "raman_active": true, "kinetic_energy": "Ge 52%, Al 25%, Te 23%"}, {"frequency_cm-1": 108, "symmetry": "B2 (∥ c)", "relative_intensity": 0, "raman_active": true, "kinetic_energy": "Ge 46%, Te 36%, Al 17%"}, {"frequency_cm-1": 151, "symmetry": "E (⊥ c)", "relative_intensity": 7, "raman_active": true, "kinetic_energy": "Ge 50%, Te 40%"}, {"frequency_cm-1": 172, "symmetry": "B1", "relative_intensity": null, "raman_active": true, "kinetic_energy": "Ge 56%, Te 24%, Al 20%"}, {"frequency_cm-1": 224, "symmetry": "E (⊥ c)", "relative_intensity": 37, "raman_active": true, "kinetic_energy": "Al 76%, Te 23%"}, {"frequency_cm-1": 239, "symmetry": "B2 (∥ c)", "relative_intensity": 40, "raman_active": true, "kinetic_energy": "Al 87%"}, {"frequency_cm-1": 289, "symmetry": "A2", "relative_intensity": null, "raman_active": false, "kinetic_energy": "Al 100%"}, {"frequency_cm-1": 293, "symmetry": "A1", "relative_intensity": null, "raman_active": true, "kinetic_energy": "Al 100%"}, {"frequency_cm-1": 298, "symmetry": "E (⊥ c)", "relative_intensity": 100, "raman_active": true, "kinetic_energy": "Al 70%, Ge 26%", "motion": "stretches Al–Ge"}, {"frequency_cm-1": 302, "symmetry": "B1", "relative_intensity": null, "raman_active": true, "kinetic_energy": "Al 68%, Ge 31%", "motion": "stretches Al–Ge"}, {"frequency_cm-1": 372, "symmetry": "A2", "relative_intensity": null, "raman_active": false, "kinetic_energy": "Al 100%", "motion": "stretches Al–Ge"}, {"frequency_cm-1": 373, "symmetry": "E (⊥ c)", "relative_intensity": 69, "raman_active": true, "kinetic_energy": "Al 76%, Ge 24%", "motion": "stretches Al–Ge"}, {"frequency_cm-1": 390, "symmetry": "B2 (∥ c)", "relative_intensity": 56, "raman_active": true, "kinetic_energy": "Al 75%, Ge 25%", "motion": "stretches Al–Ge"}]}, "ground_state": {"method": "r²SCAN+rVV10", "program": "dft", "energy_above_hull_meV_per_atom": 0, "magnetic_order": "none"}, "notes_on_the_results": {"notes": ["The Born charges, as means over directions and each element's atoms, are 2.05 for Al, −1.78 for Ge and −2.33 for Te."]}, "run_times": {"this_property": ["r²SCAN+rVV10 finite-difference Γ-point phonons with their ground state (8 atoms, 147 k-points): 5 s on one H100 GPU.", "r²SCAN DFPT permittivity and Born charges with their ground state (8 atoms, 147 k-points, further k-points of its own for the field's response): 36 s on 4 vCPUs (AMD EPYC 9R45).", "Together these used 2.4 vCPU-minutes and 5 s of an H100."]}}